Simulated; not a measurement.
{"formula": "Mg14NiCrO16", "space_group": "P4/mmm", "property": "plasma frequency and Fermi velocity", "method": {"name": "r²SCAN+U (U = 2.4 eV on Ni and 1 eV on Cr)", "program": "The DFT code and BoltzTraP2 26.3.1", "known_error": "In our tests on 28 metals, its plasma frequencies missed the measured ones by 13% in the median and were mostly too high, most of all in the magnets Fe and FeSn, at 1.7 and 2.6 times the measured."}, "notes": ["BoltzTraP2 interpolated the bands from 195 irreducible k-points. The sums over the Fermi surface are at 300 K, without spin–orbit coupling. The plasma frequency is Drude's, unscreened. All electrons are taken to have one mean free path λ, which isn't calculated. Correlations that make electrons heavier are left out.", "These figures depend on the U, and this method can leave a real Mott insulator metallic.", "These are the figures of the magnetic order that is given, and can change much with that order.", "The remaining notes are on the crystal's structure and ground state.", "r²SCAN+U can choose the wrong magnetic order, or give one to a crystal that really has none."], "caution": "Some of these results are doubtful; see the notes after them.", "values": {"plasma_frequency_eV": 1.27, "rms_fermi_velocity_1e5_m_per_s": 4.45, "resistivity_times_mean_free_path_1e-16_ohm_m2": 136, "lowest_plasma_frequency_eV": 0.03, "highest_plasma_frequency_eV": 2.2, "resistivity_times_mean_free_path_along_best_axis_1e-16_ohm_m2": 45.4, "resistivity_times_mean_free_path_along_worst_axis_1e-16_ohm_m2": null, "spin_polarisation_of_current_percent": 12}, "structure": {"cell": {"a": 8.388, "c": 4.256}, "sites": [["Mg", "2e", 0, 0.5, 0.5], ["Mg", "4k", 0.2473, 0.2473, 0.5], ["Mg", "4l", 0.2473, 0, 0], ["Mg", "4n", 0.2493, 0.5, 0], ["Ni", "1b", 0, 0, 0.5], ["Cr", "1d", 0.5, 0.5, 0.5], ["O", "1a", 0, 0, 0], ["O", "1c", 0.5, 0.5, 0], ["O", "2f", 0, 0.5, 0], ["O", "4j", 0.2503, 0.2503, 0], ["O", "4m", 0.2552, 0, 0.5], ["O", "4o", 0.2517, 0.5, 0.5]], "relaxed_in": "r²SCAN+U (U = 2.4 eV on Ni and 1 eV on Cr)", "starting_structure": "a calculated one from the Materials Project"}, "ground_state": {"method": "r²SCAN+U", "program": "dft", "energy_above_hull_meV_per_atom": 61, "magnetic_order": "ferromagnetic", "kind_of_order_is_decided_in_this_method": false}, "notes_on_the_results": {"notes": ["The plasma frequency is 0.03 eV in the ab plane and 2.20 along c, with a root mean square of 1.27.", "The resistivity times λ is over 100000 × 10⁻¹⁶ Ω m² in the ab plane and 45.4 along c, with a harmonic mean of 136. A product of over 999 isn't given as a value, since it is only rough, and the k-mesh's noise can make it far too low.", "The mean plasma frequency is 0.95 eV for the majority spin and 0.84 eV for the minority spin, which add in squares. In these sums the two spins have 0.01 and 0.02 states per eV and atom, with root-mean-square velocities of 5.01 and 3.94 × 10⁵ m/s. With one relaxation time, the current's spin polarisation is 12%, in favour of the majority spin.", "A plasma frequency under 0.2 eV may be mostly the k-mesh's noise.", "Its free electrons move almost only along one direction. Such a metal often opens a gap by a Peierls distortion, which needs a larger cell or less symmetry than the relaxation allows.", "The remaining notes are on the crystal's structure and ground state.", "The lowest calculated mixture of competing phases rests on the fitted energy of Ni, with which that metal's compounds are usually off by 0.1 eV for each of its atoms, and seldom by over 0.3. Alloys and other metal-rich compounds of Ni are left out in r²SCAN+U, and one of them might lower the mixture.", "The magnetic order is undecided, since the lowest states are too close to rank with confidence.", "The ground state's Fermi level lies about 1.6 eV above a gap of about 1.0 eV, with 1 electron between them for every 32 atoms.", "The crystal comes out as a metal with its U, which suits insulators: a U favours moments, and an order of charges or orbitals that would open a gap can be missed."]}, "run_times": {"this_property": ["r²SCAN+U single point with band energies, 5 runs (32 atoms, 704 k-points, spin-polarised): from 40 s (bands at 40 k-points) to 2.9 min (bands at 320 k-points) on 16 vCPUs, summing to 7.2 min.", "BoltzTraP2, band interpolation and Boltzmann transport, 3 runs (32 atoms, 3 bands): from 3 s (40 irreducible k-points) to 4 s (90 irreducible k-points) on 4 vCPUs (AMD EPYC), summing to 10 s.", "Together these used 1.9 vCPU-hours."]}}